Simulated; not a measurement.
{"material": "amorphous SiO₂/largely crystalline HfO₂ with an oxide layer of 50% Al and 50% Na", "family": "dipole layers between amorphous silica and largely crystalline hafnia", "design": {"dopant": "Na", "codopant": "Al", "share": 50}, "added_cations_1e14_per_cm2": {"Al": 3.63, "Na": 3.63}, "method": "Learned potentials made this structure. NEP89 quenched the two films, and PET-MAD relaxed them, and then, with every mass set to 25 u, melted the middle of the stack at 5000 K, held it at 3200 K for 4.5 ps, cooled it to 1400 K in 9 ps and then to 100 K, and relaxed it. r²SCAN at 500 eV (PAW, Γ point, dipole correction) then relaxed it for up to 12 steps, towards 0.12 eV/Å. Atoms tagged 0 stayed where the potentials put them, and those tagged 2 moved as one body. The undoped stacks' and crystalline oxides' values were calculated beforehand in the DFT code, with the same PAW files. A threshold shift is the vacuum step of a blank, which is the same stack with a layer of HfO₂, less this stack's.", "check_against_measurements": "This method missed its check: for six elements, differences between mean shifts were 0.32 V off, where 0.25 was allowed and predicting no change gives 0.44. That supports a large change's direction, and not its size. The other quantities are unchecked. Measured with Al alone, in other stacks: +40 mV for each 10¹⁴/cm² (Suarez-Segovia et al., IEEE Electron Device Letters), and +0.12 V for 0.56 nm of its oxide (Zheng et al., IEEE Transactions on Electron Devices, 2022). No measured shift was compared for Na.", "limits": "There is no silicon channel, gate metal or fixed charge, and the layer was put at the interface by hand. The potentials have no explicit long-range electrostatics. PET-MAD's energies favour large dipoles more than r²SCAN's do, so it probably exaggerates differences between layers. The slab's free faces can set its gap. The melt's height is fixed by an assumed volume for each oxide, which the added thickness mostly repeats.", "note": "This is one small glass. Its step scatters from glass to glass by 0.6 to 1.2 V, depending on the layer, so only the mean of many is a prediction. A state's shares are as the DFT code divides it among the atoms, and another division would give other shares.", "zero_of_the_shifts": "The blank only adds HfO₂ to HfO₂, which should shift nothing, yet its vacuum step lies 0.26 ± 0.05 V from that of the stack with no layer, for an unknown cause. So the zero of these shifts is unsure by about that much, and those from the blank were mostly more negative than the measured ones.", "threshold_shift_of_all_cells_V": {"mean": -0.811, "standard_error": 0.077, "cells": 125, "mean_from_the_stack_with_no_layer": -0.545}, "r2SCAN": {"vacuum_step_hafnia_less_silica_eV": -0.838, "slab_gap_eV": 4.141, "highest_filled_state_shares": {"Si": 0.0, "O": 0.95, "Hf": 0.05, "Al": 0.0, "Na": 0.0}, "lowest_empty_state_shares": {"Si": 0.02, "O": 0.5, "Hf": 0.43, "Al": 0.02, "Na": 0.04}, "threshold_shift_V": -0.941, "largest_force_left_eV_per_angstrom": 0.109, "dopants": {"Al": {"effective_coordination_number": 4.17, "oxygen_bond_angstrom": 1.796, "share_of_its_oxygens_on_Si": 0.36, "share_of_its_oxygens_on_Hf": 0.57}, "Na": {"effective_coordination_number": 3.78, "oxygen_bond_angstrom": 2.382, "share_of_its_oxygens_on_Si": 0.69, "share_of_its_oxygens_on_Hf": 0.31}}, "Si_O_Si_bridges": 43, "oxygens_on_one_Si": 10, "O_O_bonds": 0}, "structure_from_the_learned_potentials": {"cell_angstrom": [10.5, 10.5, 28.0], "elements": "Si O O Si O O O O O O O O O O Si O O O O Si O Si O Si O O O Si O O Si O Si Si O O O O O Si O O Si Si Si Si Si O O O O O O Si Si O O O Si Si Si Si O O O O O O Si Si O O O O O Hf O O Hf Hf O O O Hf Hf O Hf O Hf O O Hf O O O O O O O O O O Hf Hf O Hf O Hf Hf Hf O O Hf O O O O O O O O Hf O O O O O O Hf O O Hf O Hf Hf O Hf O Hf Hf Hf O O O Al O O Na O Na O Na O Al O Al Na O Al O", "tags": "0110000011001011011111110101001001100110111010111110011011000011000001101222211212122212221112222212212111211111211122111211212112221111222121221111111111111111", "positions_angstrom": [[5.218, 5.362, 7.846], [0.541, 6.486, 11.286], [7.948, 3.541, 9.32], [4.324, 3.213, 5.957], [1.137, 1.319, 5.773], [6.629, 0.207, 5.975], [0.399, 10.289, 7.927], [4.559, 6.758, 7.287], [1.702, 5.584, 8.955], [1.633, 1.268, 14.001], [2.836, 3.386, 5.315], [2.194, 7.564, 6.503], [1.11, 8.212, 9.555], [7.838, 1.337, 8.092], [1.545, 3.937, 8.919], [8.911, 5.874, 9.82], [4.456, 1.588, 6.086], [9.191, 9.217, 9.749], [4.79, 10.088, 10.61], [10.158, 4.091, 13.407], [5.261, 5.489, 9.455], [4.031, 10.174, 9.168], [2.89, 0.798, 9.398], [6.987, 8.074, 12.031], [0.028, 6.51, 5.354], [9.913, 10.469, 14.896], [10.154, 7.907, 7.508], [9.454, 6.104, 11.338], [5.563, 3.87, 5.081], [4.366, 4.037, 7.38], [1.671, 2.716, 14.732], [4.326, 9.26, 6.134], [7.028, 4.199, 5.783], [9.183, 4.583, 8.874], [8.323, 7.056, 12.057], [3.38, 8.829, 8.499], [7.637, 2.713, 5.991], [7.506, 9.545, 11.574], [4.994, 5.263, 12.059], [1.472, 2.885, 6.051], [3.202, 6.825, 10.688], [5.544, 0.502, 13.024], [5.237, 0.898, 11.485], [0.607, 7.782, 6.185], [1.67, 6.789, 10.107], [0.201, 0.11, 6.306], [8.924, 10.156, 11.06], [5.855, 7.499, 11.019], [1.286, 3.844, 13.503], [9.43, 4.627, 12.027], [3.934, 1.894, 11.579], [1.792, 2.91, 7.643], [9.182, 0.542, 5.994], [4.761, 6.268, 10.863], [7.691, 1.925, 9.58], [9.522, 5.233, 7.404], [6.327, 1.798, 10.541], [2.553, 3.388, 10.043], [10.381, 8.952, 8.74], [7.81, 1.194, 6.491], [5.103, 0.162, 6.527], [3.623, 8.076, 7.073], [10.478, 3.714, 9.29], [8.769, 1.186, 10.515], [5.194, 0.178, 8.135], [0.514, 9.245, 5.47], [6.644, 5.122, 7.078], [0.252, 3.848, 5.578], [9.777, 5.136, 5.817], [2.601, 1.86, 10.609], [3.099, 3.127, 15.347], [8.309, 4.967, 5.095], [3.728, 1.737, 18.973], [5.463, 8.367, 21.094], [5.464, 5.648, 20.91], [1.966, 6.902, 22.492], [1.965, 5.649, 20.91], [7.434, 3.063, 15.389], [8.841, 6.03, 18.854], [5.461, 1.647, 22.483], [0.133, 1.723, 19.075], [3.711, 0.354, 22.848], [5.42, 4.618, 17.211], [7.212, 9.485, 21.38], [0.213, 4.24, 21.398], [1.96, 3.122, 21.101], [3.719, 8.777, 17.247], [7.209, 2.794, 22.918], [8.96, 1.647, 22.486], [8.962, 3.125, 21.105], [8.524, 7.59, 15.411], [3.624, 3.188, 17.45], [7.207, 9.832, 19.318], [7.212, 8.049, 22.914], [1.956, 0.399, 20.897], [8.966, 5.653, 20.916], [8.959, 0.4, 20.897], [1.964, 8.369, 21.094], [9.285, 5.176, 17.107], [0.21, 2.794, 22.919], [5.461, 0.396, 20.896], [7.177, 1.764, 18.828], [3.712, 4.237, 21.39], [1.931, 0.612, 18.834], [7.272, 4.492, 19.154], [5.506, 5.838, 18.774], [3.714, 8.051, 22.913], [1.901, 5.838, 18.806], [6.972, 3.181, 17.331], [0.237, 3.205, 17.679], [9.285, 9.535, 17.344], [1.899, 2.025, 17.374], [5.463, 6.901, 22.493], [5.381, 9.848, 17.069], [3.673, 4.542, 19.233], [0.261, 9.711, 19.296], [7.209, 0.352, 22.853], [3.716, 5.606, 22.865], [1.867, 9.6, 17.339], [0.543, 7.526, 16.304], [5.339, 2.056, 17.117], [3.713, 9.485, 21.376], [7.117, 6.968, 18.53], [3.721, 6.962, 18.174], [7.214, 5.606, 22.87], [3.736, 9.698, 19.175], [8.964, 8.372, 21.102], [8.974, 2.049, 17.212], [8.871, 0.473, 18.797], [5.463, 3.121, 21.098], [0.221, 5.606, 22.873], [1.959, 1.647, 22.485], [9.708, 5.223, 14.451], [5.508, 0.566, 18.723], [5.664, 9.789, 14.624], [3.923, 8.95, 15.218], [0.214, 9.487, 21.378], [0.208, 0.352, 22.853], [8.966, 6.904, 22.498], [8.903, 1.703, 15.19], [7.212, 4.239, 21.395], [0.2, 4.534, 19.296], [3.71, 2.795, 22.914], [0.217, 8.05, 22.912], [0.305, 8.611, 17.76], [6.369, 8.246, 13.536], [9.628, 2.465, 13.343], [6.726, 4.157, 11.224], [1.24, 1.564, 11.336], [1.529, 9.563, 14.947], [0.202, 7.092, 18.812], [7.129, 6.089, 14.465], [7.445, 10.483, 15.313], [9.784, 6.4, 15.782], [0.257, 2.85, 15.605], [8.803, 9.295, 15.641], [3.645, 3.898, 13.067], [10.03, 10.187, 12.192], [0.365, 1.121, 12.76], [1.87, 4.574, 17.333]]}, "structure_after_r2SCAN": {"cell_angstrom": [10.5, 10.5, 28.0], "elements": "Si O O Si O O O O O O O O O O Si O O O O Si O Si O Si O O O Si O O Si O Si Si O O O O O Si O O Si Si Si Si Si O O O O O O Si Si O O O Si Si Si Si O O O O O O Si Si O O O O O Hf O O Hf Hf O O O Hf Hf O Hf O Hf O O Hf O O O O O O O O O O Hf Hf O Hf O Hf Hf Hf O O Hf O O O O O O O O Hf O O O O O O Hf O O Hf O Hf Hf O Hf O Hf Hf Hf O O O Al O O Na O Na O Na O Al O Al Na O Al O", "tags": "0110000011001011011111110101001001100110111010111110011011000011000001101222211212122212221112222212212111211111211122111211212112221111222121221111111111111111", "positions_angstrom": [[5.218, 5.362, 7.846], [0.531, 6.451, 11.276], [7.947, 3.53, 9.314], [4.324, 3.213, 5.957], [1.137, 1.319, 5.773], [6.629, 0.207, 5.975], [0.399, 10.289, 7.927], [4.559, 6.758, 7.287], [1.681, 5.595, 8.934], [1.695, 1.095, 13.827], [2.836, 3.386, 5.315], [2.194, 7.564, 6.503], [1.093, 8.219, 9.579], [7.838, 1.337, 8.092], [1.538, 3.946, 8.909], [8.914, 5.876, 9.778], [4.456, 1.588, 6.086], [9.11, 9.189, 9.646], [4.77, 10.08, 10.605], [10.212, 3.933, 13.228], [5.251, 5.471, 9.45], [4.034, 10.176, 9.158], [2.925, 0.832, 9.333], [6.986, 8.018, 11.991], [0.028, 6.51, 5.354], [9.942, 10.312, 14.641], [10.154, 7.907, 7.508], [9.448, 6.044, 11.303], [5.563, 3.87, 5.081], [4.366, 4.037, 7.38], [1.728, 2.549, 14.532], [4.326, 9.26, 6.134], [7.028, 4.199, 5.783], [9.18, 4.568, 8.863], [8.297, 6.969, 12.028], [3.38, 8.829, 8.499], [7.637, 2.713, 5.991], [7.52, 9.49, 11.561], [5.029, 5.297, 12.058], [1.472, 2.885, 6.051], [3.193, 6.813, 10.675], [5.562, 0.492, 12.987], [5.223, 0.896, 11.467], [0.607, 7.782, 6.185], [1.658, 6.782, 10.102], [0.201, 0.11, 6.306], [8.907, 10.096, 10.983], [5.851, 7.507, 10.949], [1.343, 3.679, 13.303], [9.439, 4.523, 11.892], [3.925, 1.898, 11.547], [1.792, 2.91, 7.643], [9.182, 0.542, 5.994], [4.759, 6.275, 10.846], [7.686, 1.913, 9.579], [9.522, 5.233, 7.404], [6.313, 1.792, 10.518], [2.552, 3.412, 10.032], [10.381, 8.952, 8.74], [7.81, 1.194, 6.491], [5.103, 0.162, 6.527], [3.623, 8.076, 7.073], [10.475, 3.699, 9.27], [8.748, 1.146, 10.507], [5.194, 0.178, 8.135], [0.514, 9.245, 5.47], [6.644, 5.122, 7.078], [0.252, 3.848, 5.578], [9.777, 5.136, 5.817], [2.609, 1.868, 10.554], [3.148, 2.975, 15.148], [8.309, 4.967, 5.095], [3.778, 1.544, 18.757], [5.505, 8.161, 20.856], [5.507, 5.442, 20.672], [2.009, 6.696, 22.254], [2.008, 5.442, 20.672], [7.474, 2.905, 15.176], [8.878, 5.85, 18.632], [5.503, 1.44, 22.245], [0.175, 1.531, 18.857], [3.754, 0.148, 22.61], [5.464, 4.429, 16.982], [7.254, 9.278, 21.142], [0.256, 4.033, 21.16], [2.003, 2.916, 20.863], [3.731, 8.58, 17.03], [7.252, 2.588, 22.68], [9.002, 1.441, 22.248], [9.005, 2.919, 20.867], [8.596, 7.432, 15.202], [3.675, 2.999, 17.245], [7.251, 9.635, 19.068], [7.254, 7.842, 22.676], [1.999, 0.192, 20.659], [9.009, 5.447, 20.678], [9.002, 0.194, 20.659], [2.007, 8.163, 20.856], [9.322, 5.012, 16.888], [0.253, 2.587, 22.681], [5.504, 0.19, 20.658], [7.212, 1.573, 18.607], [3.755, 4.03, 21.152], [1.968, 0.424, 18.606], [7.313, 4.304, 18.922], [5.545, 5.644, 18.548], [3.757, 7.844, 22.675], [1.937, 5.657, 18.57], [7.011, 2.994, 17.114], [0.283, 3.014, 17.467], [9.351, 9.362, 17.106], [1.947, 1.844, 17.165], [5.506, 6.694, 22.255], [5.409, 9.657, 16.822], [3.717, 4.348, 18.998], [0.303, 9.518, 19.066], [7.252, 0.146, 22.615], [3.759, 5.399, 22.627], [1.902, 9.422, 17.12], [0.63, 7.332, 16.106], [5.381, 1.855, 16.884], [3.756, 9.279, 21.138], [7.149, 6.774, 18.29], [3.76, 6.759, 17.937], [7.256, 5.399, 22.632], [3.788, 9.499, 18.936], [9.006, 8.165, 20.864], [9.011, 1.883, 17.006], [8.91, 0.282, 18.564], [5.506, 2.915, 20.861], [0.263, 5.4, 22.635], [2.002, 1.44, 22.247], [9.811, 5.071, 14.274], [5.552, 0.374, 18.495], [5.649, 9.714, 14.562], [3.903, 8.804, 15.021], [0.257, 9.281, 21.14], [0.251, 0.146, 22.616], [9.008, 6.698, 22.26], [8.936, 1.538, 14.992], [7.255, 4.033, 21.157], [0.238, 4.346, 19.064], [3.753, 2.588, 22.676], [0.26, 7.844, 22.674], [0.354, 8.426, 17.54], [6.362, 8.165, 13.485], [9.667, 2.321, 13.16], [6.68, 4.139, 11.16], [1.234, 1.511, 11.213], [1.564, 9.352, 14.706], [0.236, 6.913, 18.598], [7.132, 5.966, 14.314], [7.492, 10.35, 15.172], [9.846, 6.24, 15.586], [0.313, 2.677, 15.398], [8.839, 9.142, 15.415], [3.674, 3.92, 13.025], [10.11, 10.038, 12.004], [0.399, 0.97, 12.622], [1.91, 4.391, 17.111]]}, "run_times": ["melt and quench of 2 cells with the learned potential PET-MAD, 64 runs (160 atoms): 2,497 to 6,176 s each on 4 vCPUs (AMD EPYC, Intel Xeon).", "r²SCAN relaxation, 125 runs (160 atoms): 102 to 936 s each on 16 vCPUs (AMD EPYC, Intel Xeon).", "HSE06 single point, 4 runs (160 atoms): 386 to 855 s each on 16 vCPUs (AMD EPYC, Intel Xeon)."]}